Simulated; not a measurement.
{"formula": "La3RuBi", "space_group": "Pnma", "property": "electric field gradients and quadrupole couplings", "method": {"name": "r²SCAN+rVV10", "program": "dft", "known_error": "In our tests on 74 crystals, 83 quadrupole couplings of various elements lay typically 10% from the measured ones, and within 25% four times in five, though small ones can be far off."}, "notes": ["The gradients are for atoms at rest. Vzz is the tensor's principal value of largest size. A coupling is the size of eQVzz/h, for the isotope's tabulated quadrupole moment Q (Stone, IAEA, INDC(NDS)-0833, 2021, and for Bi arXiv:2503.19488). A site's number counts its element's sites in the structure's order. The gradients are calculated with harder PAW data than usual, which can change the gradients at elements other than Bi by about a tenth.", "Spin–orbit coupling is left out, which can move the gradients at and beside Bi. In our tests it moved some heavy elements' by next to nothing, and Bi's in Bi₂Se₃ by over half.", "At La1, La2, La3 and Ru, a coarser mesh of k-points may change the gradient by up to a quarter, or by 0.04 × 10²¹ V/m² where it is small."], "caution": "Some of these results are doubtful; see the notes after them.", "values": {"sites": {"La1": {"Vzz_1e21_V_per_m2": -5.7, "asymmetry": 0.92, "isotope": "139La", "quadrupole_coupling_size_MHz": 28.4, "highest_NQR_line_MHz": 5.53}, "La2": {"Vzz_1e21_V_per_m2": 11.7, "asymmetry": 0.36, "isotope": "139La", "quadrupole_coupling_size_MHz": 58.3, "highest_NQR_line_MHz": 12.3}, "La3": {"Vzz_1e21_V_per_m2": 21.5, "asymmetry": 0.15, "isotope": "139La", "quadrupole_coupling_size_MHz": 107, "highest_NQR_line_MHz": 22.9}, "Ru": {"Vzz_1e21_V_per_m2": 11.7, "asymmetry": 0.66, "isotope": "101Ru", "quadrupole_coupling_size_MHz": 130, "highest_NQR_line_MHz": 36.3}, "Bi": {"Vzz_1e21_V_per_m2": 3.76, "asymmetry": 0.75, "Vzz_axis": "towards a neighbouring La", "isotope": "209Bi", "quadrupole_coupling_size_MHz": 38.3, "highest_NQR_line_MHz": 6.08}}}, "structure": {"cell": {"a": 8.581, "b": 4.623, "c": 15.554}, "sites": [["La", "4c", 0.0284, 0.25, 0.1047], ["La", "4c", 0.1472, 0.25, 0.5045], ["La", "4c", 0.2993, 0.25, 0.792], ["Ru", "4c", 0.1705, 0.25, 0.9332], ["Bi", "4c", 0.4143, 0.25, 0.1762]], "relaxed_in": "r²SCAN+rVV10", "starting_structure": "a guess, made by putting other elements into another crystal's structure, and relaxing or resizing it with learned potentials"}, "ground_state": {"method": "r²SCAN+rVV10", "program": "dft", "energy_above_hull_meV_per_atom": 0, "magnetic_order": "none"}, "notes_on_the_results": {"notes": ["By Löwdin's projections, Bi's p orbital along the axis of Vzz holds 1.26 electrons, and the two across it 1.29 each on average. These counts move charge from anions to cations, so they compare only between sites with like neighbours, and to about 0.03 electron. In our tests an imbalance of under 0.2 electron followed the gradient poorly.", "Where the asymmetry is near 1, Vzz's sign and axis say little.", "The remaining notes are on the crystal's structure and ground state.", "Learned potentials relaxed some other structures of this formula and put them higher, and DFT didn't calculate them, so one may still be lower."]}, "run_times": {"this_property": ["r²SCAN+rVV10 single point with electric field gradients, 2 runs (20 atoms, 800 eV cutoff): 78 s (162 k-points) and 3.1 min (300 k-points) on 16 vCPUs.", "r²SCAN+rVV10 single point (20 atoms, 162 k-points): 44 s on 16 vCPUs (AMD EPYC).", "Together these used 83 vCPU-minutes."]}}